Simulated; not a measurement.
{"formula": "Ba2Ir3CuSn4", "space_group": "P-4m2", "property": "Mössbauer parameters", "of": {"nucleus": "119Sn"}, "method": {"name": "r²SCAN", "program": "dft", "known_error": "In our tests its isomer shifts missed 27 measured ones by 0.12 mm/s on average, and its splittings were typically a quarter off, and too large for tin(II)."}, "notes": ["The parameters are for atoms at rest. Velocities are for the γ ray of 23.87 keV. The splitting has the sign of eQVzz, for the excited level's tabulated quadrupole moment Q of −132 mb (Stone, IAEA, INDC(NDS)-0833, 2021). A site's number counts its element's sites in the structure's order.", "The isomer shift is against CaSnO₃ or SnO₂, from the density at the nucleus by a straight line that is fitted to the measured shifts of 27 sites. How well it ranks similar crystals hasn't been tested.", "Spin–orbit coupling is left out, which can move the gradients at and beside Ir and Sn. In our tests it moved some heavy elements' by next to nothing, and Bi's in Bi₂Se₃ by over half."], "values": {"sites": {"Sn1": {"isomer_shift_mm_per_s": 1.74, "quadrupole_splitting_mm_per_s": 0.49, "Vzz_1e21_V_per_m2": -5.89, "asymmetry": 0, "Vzz_axis": "along c"}, "Sn2": {"isomer_shift_mm_per_s": 1.76, "quadrupole_splitting_mm_per_s": 0.56, "Vzz_1e21_V_per_m2": -6.75, "asymmetry": 0, "Vzz_axis": "along c"}, "Sn3": {"isomer_shift_mm_per_s": 1.75, "quadrupole_splitting_mm_per_s": -0.54, "Vzz_1e21_V_per_m2": 6.21, "asymmetry": 0.53, "Vzz_axis": "at right angles to c"}}, "mean_isomer_shift_mm_per_s": 1.75}, "structure": {"cell": {"a": 4.693, "c": 10.664}, "sites": [["Ba", "2g", 0, 0.5, 0.2438], ["Ir", "1a", 0, 0, 0], ["Ir", "2g", 0, 0.5, 0.6265], ["Cu", "1b", 0.5, 0.5, 0], ["Sn", "1c", 0.5, 0.5, 0.5], ["Sn", "1d", 0, 0, 0.5], ["Sn", "2g", 0, 0.5, 0.8789]], "relaxed_in": "r²SCAN", "starting_structure": "a calculated one from the Alexandria database"}, "ground_state": {"method": "r²SCAN", "program": "dft", "energy_above_hull_meV_per_atom": 62, "magnetic_order": "none"}, "notes_on_the_results": {"notes": ["By Löwdin's projections, Sn1's valence shell holds 1.36 s and 2.57 p electrons, of which the p orbital along the axis of Vzz holds 0.93 electrons, and the two across it 0.82 each on average; Sn2's valence shell holds 1.37 s and 2.56 p electrons, of which the p orbital along the axis of Vzz holds 0.93 electrons, and the two across it 0.82 each on average; Sn3's valence shell holds 1.40 s and 2.84 p electrons, of which the p orbital along the axis of Vzz holds 0.98 electrons, and the two across it 0.93 each on average. These counts move charge from anions to cations, so they compare only between sites with like neighbours, and to about 0.03 electron. In our tests an imbalance of under 0.2 electron followed the gradient poorly. In a few test crystals an s electron was worth about +3.6 mm/s of shift, and a p electron −0.4."]}, "run_times": {"this_property": ["r²SCAN single point with electric field gradients (10 atoms, 1,620 k-points): 35 s on 16 vCPUs (AMD EPYC).", "r²SCAN single point with electric field gradients (10 atoms, 784 k-points): 72 s on 4 vCPUs (AMD EPYC).", "r²SCAN single point (10 atoms, 384 k-points): 73 s on 4 vCPUs (AMD EPYC).", "Together these used 19 vCPU-minutes."]}}